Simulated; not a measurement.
{"formula": "UIr2Ge2", "space_group": "P4/nmm", "property": "electric field gradients and quadrupole couplings", "method": {"name": "r²SCAN", "program": "dft", "known_error": "These runs use the DFT code's usual PAW data, as the ground state did."}, "notes": ["The gradients are for atoms at rest. Vzz is the tensor's principal value of largest size. A coupling is the size of eQVzz/h, for the isotope's tabulated quadrupole moment Q (Stone, IAEA, INDC(NDS)-0833, 2021). A site's number counts its element's sites in the structure's order.", "Spin–orbit coupling is left out, which can move the gradients at and beside U and Ir. In our tests it moved some heavy elements' by next to nothing, and Bi's in Bi₂Se₃ by over half.", "The gradients are those of the magnetic state, whose order, uneven filling of the orbitals or slight distortion can give a site a gradient or an asymmetry that the structure's symmetry forbids. Where it makes a site's atoms differ, the largest is given. An NQR line leaves out the hyperfine field of that order, which would split it.", "The remaining notes are on the crystal's structure and ground state.", "A partly filled 5f shell has several states in r²SCAN, and a calculation can end in one that is up to 0.1 eV per atom above the lowest, with another gap and another ranking of the magnetic orders. In our tests, r²SCAN's volumes for metals with moments on uranium ran from 4% too small to 7% too large.", "DFT can miss strong correlation in the 5f bands of uranium, so the real states at the Fermi level may be quite different.", "r²SCAN can give a metal moments that are too large, or that the real one lacks, and can choose the wrong order."], "caution": "Some of these results are doubtful; see the notes after them.", "values": {"sites": {"U": {"Vzz_1e21_V_per_m2": null}, "Ir1": {"Vzz_1e21_V_per_m2": -7.09, "asymmetry": 0.0, "Vzz_axis": "along c", "isotope": "191Ir", "quadrupole_coupling_size_MHz": 140, "highest_NQR_line_MHz": 70.0}, "Ir2": {"Vzz_1e21_V_per_m2": -4.5, "asymmetry": 0.0, "Vzz_axis": "along c (towards a neighbouring Ge)", "isotope": "191Ir", "quadrupole_coupling_size_MHz": 88.9, "highest_NQR_line_MHz": 44.4}, "Ge1": {"Vzz_1e21_V_per_m2": -5.13, "asymmetry": 0.0, "isotope": "73Ge", "quadrupole_coupling_size_MHz": 24.3, "highest_NQR_line_MHz": 4.05}, "Ge2": {"Vzz_1e21_V_per_m2": -4.86, "asymmetry": 0.0, "isotope": "73Ge", "quadrupole_coupling_size_MHz": 23.0, "highest_NQR_line_MHz": 3.84}}}, "structure": {"origin_choice": 2, "cell": {"a": 4.23, "c": 10.027}, "sites": [["U", "2c", 0.25, 0.25, 0.2545], ["Ir", "2a", 0.75, 0.25, 0], ["Ir", "2c", 0.25, 0.25, 0.628], ["Ge", "2b", 0.75, 0.25, 0.5], ["Ge", "2c", 0.25, 0.25, 0.8677]], "relaxed_in": "r²SCAN", "starting_structure": "a calculated one from the Materials Project"}, "ground_state": {"method": "r²SCAN", "program": "dft", "energy_above_hull_meV_per_atom": 0, "magnetic_order": "antiferromagnetic"}, "notes_on_the_results": {"notes": ["In 10²¹ V/m², Vzz comes out as +7.9 (asymmetry 0.00) at U. That isn't given as a value, since the f shell may be partly filled, and this calculation can't be relied on for which of its orbitals are filled.", "By Löwdin's projections in the DFT code, Ir1's d orbitals hold 8.02 electrons, and dxy + dx²−y² − (dxz + dyz)/2 − dz² is −0.16, with z along the axis of Vzz; Ir2's d orbitals hold 8.07 electrons, and dxy + dx²−y² − (dxz + dyz)/2 − dz² is −0.09, with z along the axis of Vzz. These counts move charge from anions to cations, so they compare only between sites with like neighbours, and to about 0.03 electron. A positive imbalance makes Vzz more positive, but uneven p orbitals, which aren't counted, often outweigh it.", "The gradient at Ir1 and Ir2 is less sure than the known error says.", "At Ge1 and Ge2, a coarser mesh of k-points may change the gradient by up to a quarter, or by 0.04 × 10²¹ V/m² where it is small.", "The remaining notes are on the crystal's structure and ground state.", "The ground state's moments on uranium are the spins alone, without the orbital moments that spin–orbit coupling brings. The real moments on uranium, and their order, may be quite different, and in many such metals they vanish."]}, "run_times": {"this_property": ["r²SCAN single point with electric field gradients (10 atoms, 2,250 k-points, spin-polarised): 4.8 min on 16 vCPUs (Intel Xeon).", "r²SCAN single point with electric field gradients on a coarser k-mesh as a check (10 atoms, 1,024 k-points, spin-polarised): 3.5 min on 4 vCPUs (Intel Xeon).", "r²SCAN single point (10 atoms, 576 k-points, spin-polarised): 57 s on 16 vCPUs (AMD EPYC).", "Together these used 1.8 vCPU-hours."]}}